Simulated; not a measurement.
{"formula": "Ga2Ge2O7", "space_group": "P2_1/c", "property": "surface energy and band edges", "of": {"face": "(0 0 1)", "termination": "half a plane of O, with O at 0.76 Å beneath it as cut"}, "method": {"name": "r²SCAN on a slab, with HSE06 for the band edges that are marked so", "program": "dft", "known_error": "In our tests on ten faces, ionisation energies were on average 0.4 eV off in HSE06 and 0.8 in r²SCAN, and up to 1.1 and 1.7 too low (MgO), and seven faces' affinities 0.3 and 0.4 eV off on average, and up to 0.9 and 1.2; the surface energy is untested."}, "notes": ["The band edges are the crystal's own, and leave out the face's states in the gap.", "The cut leaves half of one plane on each side, and a face that ends in a whole plane can have very different values.", "The cut breaks 8.3 Ga–O (1.99 to 2.03 Å) and 2.1 Ge–O (1.72 Å) bonds per nm², for the two new faces together.", "The slab is bare and stoichiometric. A learned potential (PET-OMat) chose its cut and starting positions, from which r²SCAN relaxed it, with its middle held. A reconstruction may have been missed.", "The remaining notes are on the crystal's structure and ground state.", "The gap in r²SCAN is typically 20 to 30% too narrow, by our tests."], "caution": "Some of these results are doubtful; see the notes after them.", "structure": {"cell": {"a": 4.984, "b": 9.688, "c": 5.583, "beta": 103.08}, "sites": [["Ga", "4e", 0.3407, 0.1859, 0.6564], ["Ge", "4e", 0.1577, 0.6033, 0.323], ["O", "2a", 0, 0, 0], ["O", "4e", 0.1005, 0.2186, 0.3253], ["O", "4e", 0.3073, 0.5012, 0.1384], ["O", "4e", 0.42, 0.7096, 0.5006]], "relaxed_in": "r²SCAN", "starting_structure": "a calculated one from the Alexandria database", "slab": {"atoms": 132, "thickness_A": 16.3, "surface_cell": {"a": 9.69, "b": 9.97, "gamma": 90.0}}}, "values": {"surface_energy_J_per_m2": 0.84, "ionisation_energy_eV": 9.02, "electron_affinity_eV": 5.66, "ionisation_energy_hse06_eV": 9.91, "electron_affinity_hse06_eV": 5.35, "gap_at_face_eV": 2.38, "filled_surface_states_above_valence_top_eV": 0.98, "tensile_surface_stress_averaged_over_directions_N_per_m": 1.3, "outer_atoms_move_out_from_slab_middle_A": {"O": {"least": -0.05, "greatest": 0.64}}}, "ground_state": {"method": "r²SCAN", "program": "dft", "energy_above_hull_meV_per_atom": 56, "magnetic_order": "none"}, "notes_on_the_results": {"notes": ["Relaxing forms new Ga–O bonds of 1.85 Å in place of severed ones.", "It moves O atoms by up to 1.6 Å, so the values are of a face that has rearranged, and may no longer end as it was cut.", "The surface stress isn't converged with thickness: a thinner slab gives 1.0 N/m.", "The remaining notes are on the crystal's structure and ground state.", "Another structure of this formula, one built by analogy in space group C2/c, lies 20 meV per atom below the crystal."]}, "run_times": {"this_property": ["The learned potential PET-OMat, first guess at the structure, which DFT may not use (22 atoms): 12 s on 4 vCPUs (AMD EPYC).", "The learned potential PET-OMat, screening and relaxations of candidate slabs, 4 runs: from 2.6 min (at most 128 atoms, 1 face) to 12 min (at most 128 atoms, 13 faces) on 16 vCPUs, summing to 23 min.", "r²SCAN relaxation in a fixed cell (66 atoms, 6 k-points, cell with vacuum, 8 steps): 83 s on 4 vCPUs (AMD EPYC).", "r²SCAN single point, 2 runs: 17 s (22 atoms, 60 k-points) and 2.5 min (66 atoms, 12 k-points, cell with vacuum) on 4 vCPUs (Intel Xeon).", "r²SCAN relaxation in a fixed cell, 5 runs (cell with vacuum): from 36 s (88 atoms, 4 k-points, 6 steps) to 1.9 min (132 atoms, 8 k-points, 7 steps) on 16 vCPUs (AMD EPYC), summing to 5.1 min.", "r²SCAN single point, 10 runs: from 6 s (44 atoms, 45 k-points) to 79 s (132 atoms, 9 k-points, cell with vacuum) on 16 vCPUs (AMD EPYC), summing to 5.1 min.", "r²SCAN single point with band energies, 3 runs (cell with vacuum): from 76 s (110 atoms, 12 k-points, bands at 18 k-points) to 3.2 min (132 atoms, 10 k-points, bands at 22 k-points) on 16 vCPUs (AMD EPYC), summing to 6.3 min.", "r²SCAN single point with band energies, 2 runs (22 atoms, bands at 1 k-point): 8 s (24 k-points) and 12 s (32 k-points) on 4 vCPUs (AMD EPYC).", "HSE06 single point with band energies (22 atoms, 24 k-points, bands at 2 k-points): 27 s on 16 vCPUs (AMD EPYC).", "HSE06 single point, 3 runs (cell with vacuum): from 2.0 min (66 atoms, 6 k-points) to 3.1 min (88 atoms, 4 k-points) on 16 vCPUs (AMD EPYC), summing to 8.1 min.", "Together these used 13 vCPU-hours.", "These runs were for 3 cuts of its faces together."]}}